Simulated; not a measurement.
{"formula": "Sr2ZnBiAs", "space_group": "Cmc2_1", "property": "lattice thermal conductivity", "of": {"temperature_K": 600}, "method": {"name": "the phonons' Boltzmann equation with three-phonon, four-phonon and isotope scattering, and wave-like tunnelling between branches, on forces from r²SCAN+rVV10", "program": "The DFT code, phono3py 4.13 and FourPhonon 1.3, with our own scripts for the force constants", "known_error": "In our test of r²SCAN near 300 K on 7 crystals with such strongly damped phonons, it was typically a factor of 1.4 from the measured value, and mostly too low."}, "notes": ["Bi and As are ordered here on sites with like surroundings, over which a real sample may mix them at random. The conductivity is the ordered model's. Scattering by disorder is left out, so the disordered alloy's may be several times lower, above all where it mixes unlike masses.", "The conductivity is a mean over directions, for the perfect lattice as it is at 0 K, whether or not that survives to this temperature.", "The force constants were fitted to the forces in 142 randomly displaced supercells, with Born charges found by perturbation theory with r²SCAN.", "The strongest bonds set the cubic forces' share, which says little of a loosely held atom.", "The carriers' medians are weighted by the heat that each mode carries, and that of the free path needn't be the product of the other two. These medians follow whichever modes still carry the heat, so more scattering can raise them.", "The carriers' speed along a direction is only its part that way, and the figures that name no direction are of the mean.", "Branches are counted from the lowest at each wavevector.", "The phonons' mesh has 918 wavevectors, and a listed mode's share of the heat is that of all its equivalent wavevectors together. The modes nearest Γ also stand for the longer waves that the mesh misses, so their shares, and those of the lowest frequencies, depend on the mesh.", "Tunnelling between branches is in the conductivity, and is left out of the shares of the heat and of the medians.", "An element's sites are numbered in the order in which the structure lists them.", "Wavevectors q are in the reciprocal axes of the conventional cell. After ≡ comes the shortest equivalent one.", "The vibrations are calculated without spin–orbit coupling, which can shift them with such heavy atoms.", "The remaining notes are on the crystal's structure and ground state.", "The ground state's two gaps alone don't show whether spin–orbit coupling has inverted the bands.", "Without spin–orbit coupling, the gap in r²SCAN+rVV10 of a compound of Pb, Bi or Po can be far wider than the real one, as it is in PbTe and Bi₂Te₃.", "With spin–orbit coupling a gap in r²SCAN+rVV10 is usually too narrow, unless the bands are inverted, so it needn't be nearer the real one than the gap without."], "caution": "Some of these results are doubtful; see the notes after them.", "structure": {"cell": {"a": 4.458, "b": 18.652, "c": 7.344}, "sites": [["Sr", "4a", 0, 0.0098, 0], ["Sr", "4a", 0, 0.1928, 0.246], ["Zn", "4a", 0, 0.3733, 0.07], ["Bi", "4a", 0, 0.166, 0.7514], ["As", "4a", 0, 0.4284, 0.7709]], "relaxed_in": "r²SCAN+rVV10", "starting_structure": "a calculated one from the Open Quantum Materials Database"}, "values": {"conductivity_W_per_m_K": 0.75, "conductivity_by_axis_W_per_m_K": {"a": 1.1, "b": 0.53, "c": 0.61}, "isotopically_pure_conductivity_W_per_m_K": 0.75, "conductivity_in_100_nm_grains_W_per_m_K": 0.63, "conductivity_by_axis_within_one_100_nm_grain_W_per_m_K": {"a": 0.92, "b": 0.44, "c": 0.52}, "frequency_below_which_heat_is_carried_in_100_nm_grains_cm-1": {"50%": 38, "90%": 107}, "percent_of_heat_by_the_lowest_three_branches_in_100_nm_grains": 63, "lattice_thermal_diffusivity_mm2_per_s": 0.55, "isochoric_heat_capacity_MJ_per_m3_K": 1.35, "heat_carriers": {"median_free_path_nm": 11, "median_speed_km_per_s": 1.8, "median_lifetime_ps": 6.1, "percent_of_heat_capacity_that_carries_half_the_heat": 0.86}, "heat_carriers_along_the_best_direction": {"median_speed_km_per_s": 1.2, "median_lifetime_ps": 4.5, "percent_of_heat_capacity_that_carries_half_the_heat": 0.91}, "heat_carriers_along_the_worst_direction": {"median_speed_km_per_s": 1.5, "median_lifetime_ps": 10, "percent_of_heat_capacity_that_carries_half_the_heat": 0.16}, "frequency_below_which_heat_is_carried_cm-1": {"50%": 31, "90%": 98}, "percent_of_heat_by_frequency_cm-1": {"0 to 20": 26, "20 to 40": 35, "40 to 60": 18, "60 to 80": 5, "80 to 100": 6, "100 to 120": 3, "120 to 140": 3, "over 140": 3}, "percent_of_heat_by_branch": {"1": 24, "2": 22, "3": 24, "4": 3, "5": 4, "6": 3, "7 to 30": 20}, "modes_that_carry_the_most_heat": [{"branch": 3, "at": "q = (1/17, 0, 0)", "equivalent_wavevectors": 2, "frequency_cm-1": 18, "speed_km_per_s": 4.0, "lifetime_ps": 45, "percent_of_heat": 5.0}, {"branch": 3, "at": "q = (1/17, 0, 1/9)", "equivalent_wavevectors": 4, "frequency_cm-1": 23, "speed_km_per_s": 3.5, "lifetime_ps": 14, "percent_of_heat": 2.5}, {"branch": 3, "at": "q = (0, 1/3, 0)", "equivalent_wavevectors": 2, "frequency_cm-1": 21, "speed_km_per_s": 3.4, "lifetime_ps": 18, "percent_of_heat": 2.1}, {"branch": 3, "at": "q = (1/17, 1/3, 1/9)", "equivalent_wavevectors": 8, "frequency_cm-1": 31, "speed_km_per_s": 3.2, "lifetime_ps": 6.9, "percent_of_heat": 2.0}, {"branch": 1, "at": "q = (0, 0, 1/9)", "equivalent_wavevectors": 2, "frequency_cm-1": 10, "speed_km_per_s": 1.9, "lifetime_ps": 56, "percent_of_heat": 1.8}, {"branch": 3, "at": "q = (1/17, 1/3, 0)", "equivalent_wavevectors": 4, "frequency_cm-1": 27, "speed_km_per_s": 3.6, "lifetime_ps": 8.4, "percent_of_heat": 1.8}, {"branch": 2, "at": "q = (1/17, 1/3, 0)", "equivalent_wavevectors": 4, "frequency_cm-1": 16, "speed_km_per_s": 2.0, "lifetime_ps": 26, "percent_of_heat": 1.8}, {"branch": 1, "at": "q = (1/17, 0, 0)", "equivalent_wavevectors": 2, "frequency_cm-1": 9, "speed_km_per_s": 2.1, "lifetime_ps": 58, "percent_of_heat": 1.7}], "heat_capacity_weighted_anharmonic_linewidth_percent_of_frequency": 4.4, "cubic_forces_at_classical_thermal_displacements_percent_of_harmonic": 28, "four_phonon_percent_of_heat_carrying_phonons_scattering": 13, "tunnelling_percent_of_conductivity": 17}, "ground_state": {"method": "r²SCAN+rVV10", "program": "dft", "energy_above_hull_meV_per_atom": 3, "magnetic_order": "none"}, "notes_on_the_results": {"notes": ["The conductivity would be 15% higher without four-phonon scattering, and unchanged in the relaxation-time approximation.", "Our own correction for the longest sound waves, which phono3py's mesh samples poorly, gives 11% of the conductivity.", "The grains' walls are taken to scatter every phonon. The conductivity in grains includes 0.13 W/(m K) of tunnelling, which was calculated again with the walls' scattering added to the modes' widths. The values by axis within one grain include tunnelling.", "Tunnelling isn't calculated again for the mean values without four-phonon scattering and with one isotope of each element, but is held at 0.13 W/(m K).", "By the fitted force constants, the lowest optical mode at Γ is 45 cm⁻¹, moving the atoms mostly along c, with 50% of its kinetic energy on Bi, 26% on Zn and 17% on Sr (16% on Sr2); and the lowest mode of the waves that double the cell, at the zone-boundary point q = (1, 0, 0) ≡ (0, 1, 0), is 28 cm⁻¹, moving the atoms mostly along c, with 42% of its kinetic energy on Bi, 27% on Sr (20% on Sr1), 16% on As and 15% on Zn. Under 40 cm⁻¹ the fit can be off by tens of cm⁻¹, and can hide a weak instability. A mode can be low because its atoms are heavy, so these shares needn't show which atom is held most loosely.", "At 600 K its phonons are strongly damped. Heat then also shifts their frequencies, which is left out, and can change the value by a third or more.", "A separate calculation of its harmonic spectrum, by frozen waves, found no imaginary mode at its own wavevectors.", "The remaining notes are on the crystal's structure and ground state.", "The crystal's relaxation moved far from the starting structure."]}, "run_times": {"this_property": ["Drawing of randomly displaced supercells: 1 s on 4 vCPUs (AMD EPYC).", "r²SCAN+rVV10 single point, 146 runs: from 16 s (40 atoms, 12 k-points) to 1.8 min (50 atoms, 40 k-points) on 16 vCPUs (AMD EPYC), summing to 80 min.", "r²SCAN DFPT permittivity and Born charges with their ground state (10 atoms, 120 k-points, 640-point k-mesh for the density and further k-points of its own for the field's response): 5.1 min on 16 vCPUs (AMD EPYC).", "phono3py and FourPhonon, phonon Boltzmann transport with three-phonon scattering and randomly sampled four-phonon processes, after a fit of force constants to given forces (10 atoms, 918 three-phonon q-points): 3.2 min on 16 vCPUs (Intel Xeon).", "Together these used 24 vCPU-hours."]}}